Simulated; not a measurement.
{"formula": "NiTa2O6", "space_group": "P4_2/mnm", "property": "relaxed structure and ground state", "method": {"name": "r²SCAN+rVV10", "program": "dft", "spin_orbit_shift_from": {"band gap": "r²SCAN+rVV10+SOC", "formation energy": "r²SCAN+rVV10+SOC"}, "in_general": "The crystal is relaxed with density functional theory in a plane-wave PAW code, using r²SCAN+rVV10, with spin. That is r²SCAN, a meta-GGA functional, with the nonlocal rVV10 term for dispersion forces. DFT starts from a learned potential's guess (PET-MAD or PET-OMat) where that lies near the starting structure, and from the starting structure too where the guess goes far. A few collinear magnetic orders are tried wherever a moment survives, and the relaxation keeps the starting symmetry unless such an order lowers it. All this is at 0 K, for perfectly ordered crystals, without zero-point energy, spin–orbit coupling or a Hubbard U."}, "structure": {"cell": {"a": 4.712, "c": 9.071}, "sites": [["Ni", "2a", 0, 0, 0], ["Ta", "4e", 0, 0, 0.3314], ["O", "4f", 0.3084, 0.3084, 0], ["O", "8j", 0.2975, 0.2975, 0.3268]], "relaxed_in": "r²SCAN+rVV10", "starting_structure": "a measured one from the Crystallography Open Database", "before_relaxation": {"space_group": "P4_2/mnm", "cell": {"a": 4.722, "c": 9.15}, "sites": [["Ni", "2a", 0, 0, 0], ["Ta", "4e", 0, 0, 0.3316], ["O", "4f", 0.307, 0.307, 0], ["O", "8j", 0.297, 0.297, 0.327]]}}, "values": {"volume_Å3_per_atom": 11.19, "density_g_per_cm3": 8.52, "formation_energy_eV_per_atom": -2.737, "cohesive_energy_eV_per_atom": 7.04, "band_gap_eV": 2.76, "least_direct_gap_eV": 2.76, "formation_energy_with_spin_orbit_eV_per_atom": -2.734, "band_gap_with_spin_orbit_eV": 2.73, "magnetic_order": "antiferromagnetic", "net_spin_moment_μB_per_formula_unit": 0.0, "largest_atomic_spin_moment_μB": 1.65}, "measured": ["Measured at an unlisted temperature: a = 4.722 Å and c = 9.150 Å (Müller-Buschbaum and Wichmann, Zeitschrift für anorganische und allgemeine Chemie, 1986; COD 2002356). The relaxed volume is 1.3% smaller. In the measured cell, the relaxed fractional coordinates put every atom within 0.01 Å of its measured place."], "notes_on_the_results": {"notes": ["Relaxed NiTa₂O₆: space group P4_2/mnm, 18 atoms in the primitive cell, 11.19 Å³ per atom, 8.52 g/cm³", "Neighbours: Ni has 6 O (2 at 2.06 and 4 at 2.07 Å) [NiO₆ octahedron, angles 81 to 99°]. Ta has 6 O (2 at 1.97, 2 at 1.98 and 2 at 1.99 Å) [TaO₆ octahedron, angles 80 to 97°]. O1 has 2 Ta at 1.99 Å and 1 Ni at 2.06 Å. O2 has 2 Ta at 1.97 and 1.98 Å and 1 Ni at 2.07 Å. The shortest Ni–Ta distance is 3.01 Å and Ta–Ta 3.06 Å.", "Formation energy: −2.737 eV per atom, from ferromagnetic fcc Ni (space group Fm-3m), bcc Ta (space group Im-3m) and O₂ molecules.", "Magnetism: antiferromagnetic, with no net moment. Spins are opposed in half of the Ni–Ni pairs at 4.71 Å and in half at 5.63 Å. The spins form (100) layers 2.4 Å apart, two up and two down. The moments within atomic spheres, whose radii are about 0.4 of each atom's shortest bond and so grow with it, are Ni ±1.65, O2 ±0.04 μB.", "This is the lowest state found from six collinear starts. On the structure relaxed from parallel spins, rougher runs with fewer k-points give the states these energies in meV per Ni, by the share of Ni–Ni pairs that are opposed: this order (half at 4.71 Å and half at 5.63 Å), −7.1; parallel, 0; none at 4.71 Å and half at 5.63 Å, +0.1; none at 4.71 Å and all at 5.63 Å, +0.3; all at 4.71 Å and half at 5.63 Å, +0.5. With the full k-points, and relaxed only where that promised a gain, this state lies 7.1 meV per Ni below parallel spins. Relaxing this order promised next to no gain, so its structure is the one to which the parallel start relaxed. The list leaves out the state without moments, which lies at +1691.", "Band gap (r²SCAN+rVV10): 2.76 eV, direct. That is in the zone of the magnetic cell, which is twice as large as the crystal's primitive cell and folds its bands.", "Band gap in r²SCAN+rVV10, with spin–orbit coupling: 2.73 eV, against 2.76 eV without it.", "Spin moments in μB with the coupling (and without it, on the same k-mesh), given without their signs, and started from the ground state's own along c: Ni 1.65 (1.65). Orbital moments aren't counted.", "In r²SCAN+rVV10 the coupling raises the formation energy by 0.003 eV per atom, to −2.734."]}, "run_times": {"this_calculation": ["r²SCAN+rVV10 single point, 7 runs: from 14 s (18 atoms, 36 k-points, light settings) to 53 s (36 atoms, 18 k-points, spin-polarised, light settings) on 4 vCPUs (AMD EPYC), summing to 4.0 min.", "r²SCAN+rVV10 single point, 6 runs (spin-polarised): from 7 s (36 atoms, 3×3×3 k-mesh, light settings) to 80 s (36 atoms, 96 k-points) on 16 vCPUs (AMD EPYC), summing to 3.1 min.", "r²SCAN+rVV10 relaxation (18 atoms, 75 k-points, spin-polarised, 6 steps): 26 s on 16 vCPUs (AMD EPYC).", "r²SCAN+rVV10 single point with band energies, 3 runs (36 atoms, 96 k-points, spin-polarised): from 85 s (bands at 49 k-points) to 99 s (bands at 11 k-points) on 16 vCPUs, summing to 4.5 min.", "r²SCAN+rVV10+SOC single point with band energies (36 atoms, 24 k-points, bands at 13 k-points): 7.8 min on 16 vCPUs (AMD EPYC).", "Together these used 4.5 vCPU-hours."]}}